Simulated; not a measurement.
{"formula": "Zr3Co2Rh", "space_group": "Cmmm", "property": "relaxed structure and formation energy", "method": {"name": "r²SCAN", "program": "dft", "known_error": "On magnetic metals in our tests, it missed measured formation enthalpies by 0.08 eV per atom and volumes by 2% on average. Its competing phases and elements may have used any of our builds. Put on one zero, their energies agreed within 0.13 meV per atom in nine of ten, but about one magnetic run in fifty ended in another state."}, "notes": ["A learned potential took the relaxation's first steps, and DFT finished it. No distortion of lower symmetry was looked for, except any that an order of spins or orbitals brings, so the crystal may be unstable against one.", "The hull is built from a list of measured and predicted phases of these elements, in the same method. Most of those were relaxed by a learned potential and then loosely by DFT, which in a few left the potential's cell as it was.", "In our tests the cohesive energies of 22 transition metals missed by 0.4 eV per atom on average, and a compound carries its elements' errors in proportion.", "The states at the Fermi level are averaged over about 0.1 eV.", "A label such as Zr1 counts that element's sites, in the structure's order.", "The formation energy is relative to ω-Zr (lower in r²SCAN than its usual form), ferromagnetic fcc Co (lower in r²SCAN than its usual form) and fcc Rh.", "Our list of phases has no other structure of this formula, so none was compared.", "r²SCAN puts the magnetic metals Cr, Fe and Co too low in energy beside many of their compounds, so one that has been made can seem unstable, most of all where that element is among its competing phases. In our tests, the formation energies of CoSb, Co₂P, Zr₂Co, HfCo₂, FeGe, FeSi and Cr₃Si lay about 0.1 to 0.2 eV per atom above measured ones, but those of Pt's alloys with Cr or Fe (CrPt₃, FePt, FePt₃ and Fe₃Pt) lay about as far below.", "r²SCAN can give a metal moments that are too large, or that the real one lacks, and can choose the wrong order."], "structure": {"cell": {"a": 4.556, "b": 13.705, "c": 3.262}, "sites": [["Zr", "2a", 0, 0, 0], ["Zr", "4i", 0, 0.3301, 0], ["Co", "4j", 0, 0.1662, 0.5], ["Rh", "2c", 0.5, 0, 0.5]], "relaxed_in": "r²SCAN", "before_relaxation": {"source": "a calculated one from the Alexandria database", "space_group": "Cmmm", "cell": {"a": 4.571, "b": 13.645, "c": 3.249}, "sites": [["Zr", "2a", 0, 0, 0], ["Zr", "4i", 0, 0.3288, 0], ["Co", "4j", 0, 0.1659, 0.5], ["Rh", "2c", 0.5, 0, 0.5]]}}, "values": {"formation_energy_eV_per_atom": -0.486, "energy_above_hull_meV_per_atom": 16, "cohesive_energy_eV_per_atom": 5.81, "band_gap_eV": 0.0, "states_at_fermi_level_per_eV_per_atom": 0.62, "unenhanced_sommerfeld_coefficient_mJ_per_K2_per_mol_of_atoms": 1.46, "density_g_per_cm3": 8.06, "volume_Å3_per_atom": 16.97, "magnetic_order": "ferromagnetic", "kind_of_order_is_decided_in_this_method": true, "net_moment_μB_per_formula_unit": 2.68, "dimensions_of_bonding": 3, "is_polar": false, "nearest_neighbours_Å": {"Zr–Co": 2.78, "Zr–Rh": 2.8}, "neighbours": {"Zr1": "4 Co at 2.80 Å, 4 Rh at 2.80 Å and 6 Zr at 3.26 Å", "Zr2": "6 Co (2 at 2.78 and 4 at 2.80 Å), 2 Rh at 2.84 Å and 6 Zr (2 at 3.16 and 4 at 3.26 Å)", "Co": "8 Zr (2 at 2.78 and 6 at 2.80 Å), 2 Rh at 3.22 Å and 4 Co (2 at 3.24 and 2 at 3.26 Å)", "Rh": "8 Zr (4 at 2.80 and 4 at 2.84 Å), 4 Co at 3.22 Å and 2 Rh at 3.26 Å"}, "lowest_mixture_of_other_formulas": [{"formula": "ZrCo", "space_group": "Pm-3m", "share_of_atoms": 0.667, "formation_energy_eV_per_atom": -0.318, "structure_is_from": "the Materials Project"}, {"formula": "ZrRh", "space_group": "Pnma", "share_of_atoms": 0.333, "formation_energy_eV_per_atom": -0.871, "structure_is_from": "the Materials Project"}], "energy_above_that_mixture_meV_per_atom": 16}, "run_times": {"relaxation_and_ground_state": ["The learned potential PET-OMat, first guess at the structure, which DFT may not use (6 atoms): 8 s on 4 vCPUs (AMD EPYC).", "r²SCAN single point, 7 runs (6 atoms): from 7 s (105 k-points, spin-polarised) to 36 s (864 k-points, spin-polarised) on 4 vCPUs (Intel Xeon), summing to 2.0 min.", "r²SCAN single point, 11 runs (12 atoms, spin-polarised): from 8 s (240 k-points, light settings) to 37 s (432 k-points) on 16 vCPUs, summing to 2.7 min.", "r²SCAN relaxation, 4 runs (spin-polarised): from 11 s (6 atoms, 384 k-points, 5 steps) to 37 s (12 atoms, 192 k-points, 6 steps) on 16 vCPUs, summing to 82 s.", "r²SCAN single point with band energies (6 atoms, 864 k-points, bands at 358 k-points, spin-polarised): 15 s on 16 vCPUs (Intel Xeon).", "Together these used 78 vCPU-minutes."]}}